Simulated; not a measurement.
{"formula": "PaSiO4F", "space_group": "C2/m", "property": "Bader charges", "method": {"name": "r²SCAN, with Bader's analysis of the density", "program": "our DFT code", "known_error": "In our tests on over 100 crystals, our DFT code's and VASP's mean charges of an element differed by 0.01 e in the median, and by about 0.3 e at most, in perchlorates, where our DFT code's match a calculation with all the electrons."}, "notes": ["A Bader charge is not an oxidation state: in a salt it's usually smaller, and in an alloy it also counts how the atoms share the space.", "Our own script averages the atoms' charges, and gives any maximum of the density on a bond between two like atoms of a non-metal or metalloid to those atoms.", "The values leave out spin–orbit coupling.", "The remaining notes are on the crystal's structure and ground state.", "Few compounds of Pa have been made, so a missing competing phase is likelier than usual.", "Where empty 5f levels set the gap, that in r²SCAN can be far narrower than a hybrid functional's, and we haven't tested it against measurement.", "With spin–orbit coupling a gap in r²SCAN is usually too narrow, so it needn't be nearer the real one than the gap without."], "structure": {"cell": {"a": 9.126, "b": 6.883, "c": 6.605, "beta": 107.45}, "sites": [["Pa", "4i", 0.2261, 0, 0.1407], ["Si", "4i", 0.3491, 0, 0.7194], ["O", "4i", 0.2571, 0, 0.4704], ["O", "4i", 0.4674, 0, 0.2406], ["O", "8j", 0.2, 0.3174, 0.1545], ["F", "4i", 0.0208, 0, 0.8281]], "relaxed_in": "r²SCAN", "starting_structure": "a calculated one from the Alexandria database"}, "values": {"mean_charges_e": {"Pa": 3.18, "Si": 3.33, "O": -1.44, "F": -0.73}, "mean_basin_volumes_Å3": {"Pa": 14.8, "Si": 2.9, "O": 15.8, "F": 14.5}}, "ground_state": {"method": "r²SCAN", "program": "our DFT code", "energy_above_hull_meV_per_atom": 19, "magnetic_order": "none"}, "notes_on_the_results": {"notes": ["The basins leave out 4% of the cell, where the density is under 0.001 electrons per bohr³."]}, "run_times": {"this_property": ["Our DFT code, r²SCAN single point with Bader charges (14 atoms, 192 k-points): 63 s on 4 vCPUs (Intel Xeon)."]}}